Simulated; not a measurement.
{"formula": "BaBrCl", "space_group": "Pnma", "property": "lattice thermal conductivity", "of": {"temperature_K": 600}, "method": {"name": "the phonons' Boltzmann equation with three-phonon, four-phonon and isotope scattering, and wave-like tunnelling between branches, on forces from r²SCAN+rVV10", "program": "The DFT code, phono3py 4.13 and FourPhonon 1.3, with our own scripts for the force constants", "known_error": "In our tests near 300 K, some in PBEsol, crystals that were too anharmonic for this method or had imaginary modes came out at 0.3 to 4 times the measured value."}, "notes": ["Br and Cl are ordered here on sites with like surroundings, over which a real sample may mix them at random. The conductivity is the ordered model's. Scattering by disorder is left out, so the disordered alloy's may be several times lower, above all where it mixes unlike masses.", "Wavevectors q are in the reciprocal axes of the conventional cell.", "The remaining notes are on the crystal's structure and ground state.", "The gap of a halide in r²SCAN+rVV10 is typically 25 to 35% too narrow, by our tests."], "caution": "Some of these results are doubtful; see the notes after them.", "structure": {"cell": {"a": 7.928, "b": 4.918, "c": 9.944}, "sites": [["Ba", "4c", 0.23, 0.25, 0.1059], ["Br", "4c", 0.1432, 0.25, 0.4202], ["Cl", "4c", 0.5156, 0.25, 0.661]], "relaxed_in": "r²SCAN+rVV10", "starting_structure": "a calculated one from the Materials Project"}, "values": {"conductivity_W_per_m_K": null}, "ground_state": {"method": "r²SCAN+rVV10", "program": "dft", "energy_above_hull_meV_per_atom": 82, "magnetic_order": "none"}, "notes_on_the_results": {"notes": ["The conductivity isn't settled, since in displacements as large as thermal motion's at 600 K the cubic forces are 33.7% of the harmonic ones, and we trust force constants of the lattice at rest only up to 30%. The fitted force constants give no imaginary phonon.", "Its phonons' widths are on average 14.7% of their frequencies, where we trust this perturbation theory only up to 8%. The solution itself came to 0.44 W/(m K), as a mean over directions. That and the figures below may be far off, and count as no values. In our tests, crystals that were too anharmonic mostly came out at 0.4 to 0.9 times their measured conductivities, but CuI at 4 times. The force constants were fitted to the forces in 118 randomly displaced supercells, with Born charges found by perturbation theory with r²SCAN.", "By direction, the solution came to 0.46 W/(m K) along a, 0.50 along b and 0.36 along c.", "The heat capacity is 1.27 MJ/(m³ K). In displacements as large as classical thermal motion's, the cubic forces are 34% of the harmonic ones. The strongest bonds set that figure, which says little of a loosely held atom. Over all the modes, most of which carry little heat, the phonons' widths are on average 14.7% of their frequencies. Four-phonon collisions make 24% of the scattering of those that carry the heat.", "Half of the heat is carried by phonons below 29 cm⁻¹, and nine tenths below 90, in a spectrum that reaches 188. Half is carried by free paths of over 2.1 nm, in modes that hold 2.5% of the heat capacity. Half is carried by phonons that are faster than 1.4 km/s, and half by those that live longer than 1.5 ps. These medians follow whichever modes still carry the heat, so more scattering can raise them.", "By frequency, in steps of 20 cm⁻¹ from zero, the shares of the heat are 34, 31, 12, 9, 6 and 3%, with 4% above 120. By branch, counted from the lowest at each wavevector, the first 6 carry 17, 24, 16, 8, 6 and 2%, and the other 30 together 27%.", "These are the 8 modes with the largest shares of the heat on this mesh of 637 wavevectors, each with its number of equivalent wavevectors, its frequency, speed and lifetime, and their joint share: branch 3 at q = (1/7, 0, 0), ×2, 16 cm⁻¹, 2.6 km/s, 13 ps, 2.7%; branch 2 at q = (0, 1/13, 0), ×2, 10 cm⁻¹, 1.9 km/s, 22 ps, 1.9%; branch 2 at q = (1/7, 1/13, 0), ×4, 12 cm⁻¹, 1.4 km/s, 20 ps, 1.9%; branch 2 at q = (1/7, 0, 0), ×2, 11 cm⁻¹, 1.9 km/s, 18 ps, 1.8%; branch 2 at q = (1/7, 1/13, 1/7), ×8, 15 cm⁻¹, 2.1 km/s, 5.1 ps, 1.8%; branch 2 at q = (0, 1/13, 1/7), ×4, 12 cm⁻¹, 1.6 km/s, 16 ps, 1.7%; branch 3 at q = (0, 1/13, 0), ×2, 15 cm⁻¹, 2.8 km/s, 8.7 ps, 1.7%; branch 1 at q = (1/7, 0, 1/7), ×4, 12 cm⁻¹, 1.8 km/s, 9.9 ps, 1.5%. The modes nearest Γ also stand for the longer waves that the mesh misses, so their shares, and those of the lowest frequencies, depend on the mesh. The four-phonon rates are sampled at random, so the lifetime and share of a mode that is scattered mostly that way can be far off.", "It would be 19% higher without four-phonon scattering, the same with one isotope of each element, and the same by relaxation times, which treat every collision as resisting the flow. Tunnelling between modes gives 46% of it, or 0.20 W/(m K), which is left out of the shares of the heat above. Our own correction for the longest sound waves, which phono3py's mesh samples poorly, gives 6% of the conductivity. In grains of 100 nm, whose walls scatter every phonon, it is 0.42 W/(m K), or 95% as much. That includes 0.20 W/(m K) of tunnelling, which was calculated again with the walls' scattering added to the modes' widths. Of the heat in those grains, tunnelling aside, half is carried below 31 cm⁻¹ and nine tenths below 93, and the lowest three branches carry 53%. With tunnelling, the conductivity within such a grain is 0.44 W/(m K) along a, 0.48 along b and 0.35 along c. Tunnelling isn't calculated again for the mean values without four-phonon scattering and with one isotope of each element, but is held at 0.20 W/(m K).", "By the fitted force constants, the lowest optical mode at Γ is 22 cm⁻¹, moving the atoms mostly along b, with 65% of its kinetic energy on Ba, 23% on Br and 11% on Cl; and the lowest mode of the waves that double the cell, at q = (0, 0, 1/2), is 13 cm⁻¹, moving the atoms mostly along b, with 60% of its kinetic energy on Ba, 27% on Br and 13% on Cl. Under 40 cm⁻¹ the fit can be off by tens of cm⁻¹, and can hide a weak instability. A mode can be low because its atoms are heavy, so these shares needn't show which atom is held most loosely.", "At 600 K its phonons are strongly damped. Heat then also shifts their frequencies, which is left out, and can change the value by a third or more.", "A separate calculation of its harmonic spectrum, by frozen waves, found no imaginary mode at its own wavevectors.", "The remaining notes are on the crystal's structure and ground state.", "The crystal lies 82 meV per atom above another structure of this formula, one from the Materials Project in space group Pnma too but with its atoms arranged differently."]}, "run_times": {"this_property": ["Drawing of randomly displaced supercells: 1 s on 4 vCPUs (AMD EPYC).", "r²SCAN+rVV10 single point, 86 runs: from 7 s (36 atoms, 2×2×2 k-mesh) to 38 s (60 atoms, 4 k-points) on 16 vCPUs, summing to 16 min.", "r²SCAN+rVV10 single point, 36 runs: from 13 s (36 atoms, 3 k-points) to 21 s (60 atoms, 1 k-point) on 4 vCPUs (AMD EPYC), summing to 10 min.", "r²SCAN DFPT permittivity and Born charges with their ground state (12 atoms, 45 k-points, further k-points of its own for the field's response): 19 s on 16 vCPUs (AMD EPYC).", "phono3py and FourPhonon, phonon Boltzmann transport with three-phonon scattering and randomly sampled four-phonon processes, after a fit of force constants to given forces (12 atoms, 637 three-phonon q-points): 2.8 min on 16 vCPUs (AMD EPYC).", "Together these used 5.8 vCPU-hours."]}}